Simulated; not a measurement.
{"formula": "LaPtGe2", "space_group": "Cmcm", "property": "relaxed structure and formation energy", "method": {"name": "r²SCAN", "program": "dft", "known_error": "On alloys and other crystals with few anions or none in our tests, it missed measured formation enthalpies by 0.05 eV per atom and volumes by 1.5% on average."}, "notes": ["A learned potential took the relaxation's first steps, and DFT finished it. No distortion of lower symmetry was looked for, except any that an order of spins or orbitals brings, so the crystal may be unstable against one.", "The values with spin–orbit coupling rest on a further run, with no atom moved. All the others leave it out.", "The hull is built from a list of measured and predicted phases of these elements, in the same method. Most of those were relaxed by a learned potential and then loosely by DFT, which in a few left the potential's cell as it was.", "In our tests the cohesive energies of 22 transition metals missed by 0.4 eV per atom on average, and a compound carries its elements' errors in proportion.", "The states at the Fermi level are averaged over about 0.1 eV.", "A label such as Ge1 counts that element's sites, in the structure's order.", "The formation energy is relative to double hcp La, fcc Pt and diamond Ge."], "caution": "Some of these results are doubtful; see the notes after them.", "values": {"formation_energy_eV_per_atom": -1.011, "energy_above_hull_meV_per_atom": 0, "cohesive_energy_eV_per_atom": 5.35, "band_gap_eV": 0.0, "states_at_fermi_level_per_eV_per_atom": 0.33, "unenhanced_sommerfeld_coefficient_mJ_per_K2_per_mol_of_atoms": 0.79, "density_g_per_cm3": 9.39, "volume_Å3_per_atom": 21.19, "magnetic_order": "none", "formation_energy_with_spin_orbit_eV_per_atom": -1.005, "band_gap_with_spin_orbit_eV": 0.0, "states_at_fermi_level_with_spin_orbit_per_eV_per_atom": 0.34, "dimensions_of_bonding": 3, "is_polar": false, "nearest_neighbours_Å": {"Pt–Ge": 2.47, "La–Ge": 3.3}, "neighbours": {"La": "10 Ge (4 at 3.30, 2 at 3.34 and 4 at 3.37 Å) and 4 Pt at 3.37 Å", "Pt": "5 Ge (1 at 2.47 and 4 at 2.53 Å) and 4 La at 3.37 Å", "Ge1": "1 Pt at 2.47 Å, 2 Ge at 2.55 Å and 6 La (2 at 3.34 and 4 at 3.37 Å)", "Ge2": "4 Pt at 2.53 Å, 4 Ge at 3.13 Å and 4 La at 3.30 Å"}, "shortest_distances_of_other_pairs_Å": {"Pt–Pt": 3.96}, "lowest_mixture_of_other_formulas": [{"formula": "La3Pt4Ge6", "space_group": "P2_1/m", "share_of_atoms": 0.542, "formation_energy_eV_per_atom": -1.024, "structure_is_by_analogy": true}, {"formula": "La2PtGe3", "space_group": "Fmmm", "share_of_atoms": 0.25, "formation_energy_eV_per_atom": -1.054, "structure_is_from": "Alexandria"}, {"formula": "LaPtGe3", "space_group": "I4mm", "share_of_atoms": 0.208, "formation_energy_eV_per_atom": -0.798, "structure_is_by_analogy": true}], "energy_above_that_mixture_meV_per_atom": -27}, "structure": {"cell": {"a": 4.43, "b": 17.27, "c": 4.432}, "sites": [["La", "4c", 0, 0.1086, 0.25], ["Pt", "4c", 0, 0.3203, 0.25], ["Ge", "4c", 0, 0.4635, 0.25], ["Ge", "4c", 0, 0.7499, 0.25]], "relaxed_in": "r²SCAN", "before_relaxation": {"source": "a calculated one from the Open Quantum Materials Database", "space_group": "Cmcm", "cell": {"a": 4.403, "b": 17.419, "c": 4.45}, "sites": [["La", "4c", 0, 0.108, 0.25], ["Pt", "4c", 0, 0.3225, 0.25], ["Ge", "4c", 0, 0.4646, 0.25], ["Ge", "4c", 0, 0.7497, 0.25]]}}, "notes_on_the_results": {"notes": ["Learned potentials relaxed some other structures of this formula and put them higher, and DFT didn't calculate them, so one may still be lower. The nearest is in space group Immm, and is estimated to lie about 20 meV per atom higher.", "The relaxed crystal is itself among the listed phases, one built by analogy with a form of LaPtSi₂.", "No lower state came from starting with parallel or opposed spins."]}, "run_times": {"relaxation_and_ground_state": ["The learned potential PET-MAD, first guess at the structure, which DFT may not use (8 atoms): 9 s on 4 vCPUs (Intel Xeon).", "r²SCAN single point, 9 runs (8 atoms): from 7 s (216 k-points, light settings) to 65 s (216 k-points, spin-polarised, light settings) on 4 vCPUs, summing to 4.4 min.", "r²SCAN single point, 4 runs (16 atoms, spin-polarised, light settings): from 30 s (108 k-points) to 63 s (144 k-points) on 16 vCPUs, summing to 3.1 min.", "r²SCAN relaxation (8 atoms, 280 k-points, 6 steps): 9 s on one H100 GPU.", "r²SCAN single point with band energies (8 atoms, 280 k-points, bands at 238 k-points): 45 s on 4 vCPUs (Intel Xeon Platinum 8375C).", "r²SCAN single point with density of states (8 atoms, 100 k-points, 800-point k-mesh for the density of states): 14 s on 4 vCPUs (Intel Xeon 6975P-C).", "r²SCAN+SOC single point with density of states (8 atoms, 100 k-points, 800-point k-mesh for the density of states): 7 s on one H100 GPU.", "Together these used 71 vCPU-minutes and 16 s of an H100."]}}